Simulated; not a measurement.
{"formula": "MgAlON", "space_group": "Pca2_1", "property": "electronic permittivity and Born charges", "method": {"name": "HSE06 perturbation theory, with the ions held, on the structure from r²SCAN", "program": "dft", "known_error": "In our tests of HSE06 on 19 crystals without moments, the electronic permittivity was typically 2% from the measured one, and at worst 35% too low."}, "notes": ["The indices and the reflectance, at normal incidence, hold well below the gap and above the vibrations, and the polarisability is by Clausius and Mossotti's relation. A single permittivity is a mean over directions, and the single index and the reflectance follow from the mean electronic permittivity. The principal indices are listed lowest first, and the birefringence is their spread.", "Tensors have x along a and y in the plane of a and b, and a Born tensor is that of the atom at its site's listed position, with a row for each direction of the field.", "The structure's stability wasn't tested in HSE06.", "The remaining notes are on the crystal's structure and ground state.", "The gap in r²SCAN is typically 20 to 30% too narrow, by our tests."], "values": {"electronic_permittivity": 3.41, "refractive_index": 1.85, "principal_refractive_indices": [1.814, 1.847, 1.878], "birefringence": 0.064, "reflectance_below_the_gap": 0.088, "electronic_polarisability_Å3_per_formula_unit": 4.73, "electronic_permittivity_tensor": [[3.41, 0, 0], [0, 3.29, 0], [0, 0, 3.53]], "born_charges_e": [{"site": "Mg", "mean": 1.97, "tensor": [[1.86, -0.04, 0.02], [0.03, 2.13, -0.03], [0, 0.01, 1.92]]}, {"site": "Al", "mean": 2.44, "tensor": [[2.54, 0.12, -0.02], [-0.02, 2.11, 0], [0.02, -0.06, 2.68]]}, {"site": "O", "mean": -2.05, "tensor": [[-1.9, 0.19, -0.07], [0.19, -2.35, 0.1], [-0.05, 0.07, -1.91]]}, {"site": "N", "mean": -2.36, "tensor": [[-2.5, -0.21, 0.07], [-0.17, -1.89, -0.12], [0.04, -0.06, -2.69]]}]}, "structure": {"cell": {"a": 5.525, "b": 6.355, "c": 5.062}, "sites": [["Mg", "4a", 0.0829, 0.1343, 0], ["Al", "4a", 0.0867, 0.6143, 0.0067], ["O", "4a", 0.067, 0.1382, 0.6016], ["N", "4a", 0.0975, 0.6105, 0.6374]], "relaxed_in": "r²SCAN", "starting_structure": "a calculated one from the Open Quantum Materials Database"}, "ground_state": {"method": "r²SCAN", "program": "dft", "energy_above_hull_meV_per_atom": 85, "magnetic_order": "none"}, "notes_on_the_results": {"notes": ["The field's first k-mesh was too coarse, so HSE06's response is from a finer one."]}, "run_times": {"this_property": ["HSE06 single point (16 atoms, 3×3×3 k-mesh): 16 s on 16 vCPUs (AMD EPYC).", "HSE06 DFPT permittivity and Born charges with their ground state, 2 runs (16 atoms): 5.5 min (3×3×3 k-mesh) and 8.9 min (54 k-points) on 16 vCPUs (AMD EPYC).", "Together these used 3.9 vCPU-hours."]}}